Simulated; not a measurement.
{"formula": "CsNb4Br11", "space_group": "Pmma", "property": "point defect", "of": {"defect": "Br vacancy", "site": ["Br", "2f", 0.25, 0.5, 0.584]}, "method": {"name": "DD-RSH-CAM supercell at one k-point, with the atoms held where r²SCAN+rVV10 left them after a search in PBEsol, and corrected for its size", "program": "VASP 6.6.1, with our DFT code for the band gap and the permittivities, and pydefect 0.10.1 for the correction", "known_error": "Seven anion vacancies' levels were 0.2 eV from measured ones on average."}, "caution": "Some of these results are doubtful; see the notes after them.", "values": {"host_band_gap_eV": 1.64, "stable_charges": null, "transition_levels": [{"charges": "+1/0", "above_valence_band_eV": null, "below_conduction_band_eV": null}]}, "structure": {"cell": {"a": 16.961, "b": 7.289, "c": 7.014}, "sites": [["Cs", "2e", 0.25, 0, 0.4954], ["Nb", "4g", 0, 0.2934, 0], ["Nb", "4j", 0.1388, 0.5, 0.8787], ["Br", "2f", 0.25, 0.5, 0.584], ["Br", "4i", 0.0849, 0, 0.1379], ["Br", "4j", 0.0873, 0.5, 0.2224], ["Br", "4k", 0.25, 0.2623, 0.0137], ["Br", "8l", 0.0778, 0.245, 0.6777]], "relaxed_in": "r²SCAN+rVV10", "starting_structure": "a measured one from the Crystallography Open Database"}, "ground_state": {"method": "r²SCAN+rVV10", "program": "our DFT code", "energy_above_hull_meV_per_atom": 0, "magnetic_order": "none"}, "notes_on_the_results": {"notes": ["Those differ slightly, which adds to the error of any difference between the runs, and can by itself fail a check.", "Charges from +3 to −1 were calculated, in a supercell of 64 atoms whose images lie 10.1 Å apart. There, at one mean-value k-point, away from Γ, VASP relaxed twelve defect structures with PBEsol, and then, with r²SCAN+rVV10, the best at each charge that the defect held. A relaxation stops, often at its first step in the second functional, once it is predicted to gain under 4 meV more in the first or 8 meV in the second, and that gain is counted. One that runs out of steps may have up to 50 meV left. The size correction (after Kumagai and Oba) uses a static permittivity of 6.5 to 9.9 by axis, from our DFT code's perturbation theory with r²SCAN. That functional gives this crystal a direct gap of only 0.51 eV, so the permittivity is a rough one, from a coarse k-mesh that avoids the points of high symmetry. Of three sites it is on the one that is lowest at a charge of +1, by 0.16 and 0.68 eV in PBEsol. Its other charges were started only there, and on another site its levels may differ. Of the five sites that Br has, only three were calculated.", "VASP then ran DD-RSH-CAM on two of the defect's structures and on the perfect cell, with the atoms held. Those are the states that were stable in r²SCAN or might become so, and the hybrid hasn't tested any other charge. The valence-band top is the perfect cell's highest level, moved by r²SCAN's step from its k-point to the true top, and the gap of 1.6 eV is DD-RSH-CAM's by our DFT code. DD-RSH-CAM's share of exact exchange falls from 100% at short range to 17% at long range, which is the inverse of the crystal's electronic permittivity, and is half way between at 0.4 Å. Where a band edge is made of d levels whose shell isn't full, DD-RSH-CAM's gap can be far too wide: by 1 to 3 eV in the monoxides from MnO to NiO (Liu et al., 2020, J. Phys.: Condens. Matter 32, 015502). In our tests it is 0.7 eV too wide in TiO₂, whose shell is empty, and in LiCoO₂, whose cobalt has no moment, it is 6.5 eV where HSE06 gives 4.2.", "A carrier that is widely spread in r²SCAN isn't shown to be localised in the hybrid. In so small a cell its exchange with itself and the size correction then make its level too deep, so that isn't settled.", "As the Fermi level rises through the gap, the defect's charge seems to go from +1 to 0. (+1/0) isn't settled, and came out 0.28 eV above the valence-band top and 1.36 eV below the conduction-band bottom. No negative state was found to be stable in the gap.", "Counting from the valence-band top, the study from r²SCAN+rVV10's energies, in HSE06's gap of 1.1 eV, has (+1/0) not settled.", "At a charge of +1, its 2 nearest Nb (at first 2.80 Å away) move about 0.15 Å outwards. At a charge of 0, with one unpaired electron, its 2 nearest Nb (at first 2.80 Å away) move about 0.15 Å outwards.", "At a charge of 0, DD-RSH-CAM leaves a force of 0.9 eV/Å, net of any in the perfect cell, on an atom, so that state might gain up to some tenths of an eV by relaxing.", "At a charge of 0 the host's own atoms have taken moments in the hybrid, which the runs without spin lack. That can make it far too stable, so these levels and energies can't be trusted.", "The study in r²SCAN has these doubts, which the hybrid hasn't tested. A separate search, for the crystal's doping limits, found this defect lower, with a formation energy at the valence-band top of 2.60 eV at a charge of −1, though perhaps on another site. So a stable charge or a level may be missing or wrong here.", "The remaining notes are on the crystal's structure and ground state.", "In r²SCAN+rVV10, a gap as narrow as this crystal's is often half the real one, or less."]}, "run_times": {"this_property": ["Our DFT code, r²SCAN DFPT permittivity and Born charges with their ground state (32 atoms, 60 k-points, further k-points of its own for the field's response): 4.7 min on 16 vCPUs (Intel Xeon).", "Our DFT code, RPA@r²SCAN dielectric matrix at one q-point with its ground state (32 atoms, 2 k-points, 3,617 empty bands, 100 eV screening cutoff): 12 min on 16 vCPUs (Intel Xeon).", "Our DFT code, DD-RSH-CAM single point (32 atoms, 12 k-points): 5.8 min on 32 vCPUs (Intel Xeon).", "Our DFT code, DD-RSH-CAM's screened stand-in single point with band energies (32 atoms, 12 k-points, bands at 2 k-points): 8.3 min on 32 vCPUs (Intel Xeon).", "Our DFT code, r²SCAN single point (32 atoms, 12 k-points): 16 s on 4 vCPUs (AMD EPYC).", "Our DFT code, r²SCAN single point (32 atoms, 60 k-points): 17 s on 16 vCPUs (AMD EPYC).", "Our DFT code, r²SCAN single point with band energies, 3 runs (32 atoms): from 9 s (24 k-points, bands at 4 k-points) to 27 s (36 k-points, bands at 39 k-points) on 16 vCPUs (AMD EPYC), summing to 58 s.", "Our DFT code, HSE06 single point with band energies (32 atoms, 12 k-points, bands at 2 k-points): 3.6 min on 32 vCPUs (AMD EPYC).", "Our DFT code, r²SCAN DFPT permittivity and Born charges with their ground state (32 atoms, 12 k-points): 12 min on 16 vCPUs (Intel Xeon).", "Our DFT code, r²SCAN DFPT Γ-point phonons with their ground state (32 atoms, 12 k-points): 86 min on 16 vCPUs (AMD EPYC).", "pydefect, finite-size charge corrections, 13 runs: 1 to 3 s each on 4 vCPUs (AMD EPYC), summing to 27 s.", "Its runs, timed or not, include those on the perfect crystal, and the semilocal search for the defect's structures."]}}